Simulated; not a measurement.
{"material": "amorphous Si₈₀Na₁₅Zn₅ oxide", "nominal_atomic_percent": {"Na": 5.5, "O": 63.3, "Si": 29.36, "Zn": 1.83}, "how_its_cells_were_made": "The learned potential PET-MAD-S 1.6 cooled 6 melts of about 101 atoms (starting temperature 4100 to 4500 K) at 90 to 99 K/ps, with its pressure corrected to DFT's, to 45% of their starting temperature, and then to 300 K in a few ps. VASP, in r²SCAN+rVV10 without spin, then relaxed each glass's atoms and volume at 0 K. Springs kept the hot anions from pairing. So fast a quench leaves more disorder than a real glass has, and the composition may really crystallise or unmix.", "cell": "Number 4 of 6. One cell's values scatter about the glass's.", "atoms_in_the_cell": {"Na": 6, "O": 63, "Si": 29, "Zn": 2}, "structure": {"method": "A learned potential's quench, last relaxed in r²SCAN+rVV10 by our DFT code.", "cubic_cell_side_angstrom": 11.154, "positions_angstrom": {"Na": [[5.96, 5.11, 2.33], [8.42, 7.17, 8.76], [3.24, 6.95, 6.31], [3.21, 3.43, 4.67], [9.49, 5.05, 0.1], [10.24, 10.61, 1.95]], "O": [[0.03, 6.86, 1.7], [5.96, 11.15, 9.82], [0.03, 9.17, 0.3], [0.76, 10.71, 3.56], [10.6, 7.96, 5.62], [1.81, 5.32, 3.04], [9.1, 5.86, 6.29], [4.02, 5.51, 4.53], [1.73, 0.39, 8.11], [8.32, 7.43, 4.37], [0.3, 2.68, 7.78], [6.45, 5.07, 9.47], [10.77, 7.54, 8.23], [8.09, 1.64, 5.61], [2.44, 7.59, 4.13], [10.51, 5.9, 4.04], [5.43, 0.23, 2.41], [8.86, 8.88, 2.17], [1.48, 9.11, 6.79], [6.61, 5.54, 6.93], [10.7, 1.69, 1.46], [4.04, 9.93, 4.11], [2.72, 2.47, 6.89], [3.49, 10.67, 6.61], [3.69, 9.1, 8.43], [8.07, 9.91, 8.76], [6.07, 8.51, 9.31], [6.97, 2.13, 3.28], [5.21, 1.0, 4.9], [10.3, 10.84, 9.74], [7.13, 7.31, 1.85], [9.09, 1.07, 7.96], [2.28, 3.61, 9.21], [1.0, 6.87, 10.41], [3.94, 6.54, 2.07], [4.25, 1.85, 9.03], [1.93, 6.3, 7.88], [6.53, 1.56, 7.75], [1.21, 0.34, 11.12], [1.99, 2.6, 1.07], [8.29, 3.55, 7.36], [10.81, 4.27, 2.07], [4.86, 4.2, 0.2], [10.16, 9.91, 7.26], [9.44, 2.63, 3.6], [7.66, 4.14, 4.87], [6.57, 2.53, 10.19], [4.62, 9.04, 1.66], [0.59, 1.02, 5.83], [4.55, 4.13, 7.78], [2.18, 8.25, 1.22], [6.51, 9.21, 3.59], [1.49, 9.51, 9.29], [8.95, 7.27, 10.91], [4.69, 6.69, 8.23], [0.81, 2.35, 3.63], [4.47, 2.72, 2.89], [2.77, 0.98, 4.48], [7.49, 4.41, 0.71], [4.08, 7.56, 10.69], [7.41, 9.47, 0.15], [11.07, 5.0, 9.09], [0.09, 2.73, 10.36]], "Si": [[6.85, 9.82, 9.83], [1.18, 0.92, 4.32], [5.17, 9.87, 2.91], [2.41, 10.0, 7.87], [10.73, 2.77, 2.68], [8.03, 2.64, 4.34], [5.56, 5.33, 8.16], [7.99, 1.95, 7.19], [0.73, 6.44, 8.84], [5.45, 1.57, 3.35], [3.75, 7.81, 1.08], [4.53, 7.98, 9.19], [0.54, 10.26, 10.32], [7.68, 8.21, 3.11], [9.42, 10.73, 8.42], [11.11, 8.61, 7.03], [8.16, 8.14, 0.78], [1.33, 1.6, 7.14], [6.37, 4.06, 10.82], [0.78, 7.75, 0.56], [5.83, 1.5, 9.22], [0.65, 3.55, 9.1], [3.47, 3.04, 8.26], [3.91, 0.05, 5.18], [3.11, 6.26, 3.5], [7.9, 4.76, 6.36], [0.8, 1.85, 0.38], [9.65, 6.79, 5.06], [0.26, 5.63, 2.73]], "Zn": [[3.72, 3.15, 1.16], [1.83, 9.23, 3.79]]}}, "density": {"method": "The volume that VASP's r²SCAN+rVV10 gave after the learned potential's quench.", "known_error": "It was 4% from the measured density (root mean square) in 45 oxide glasses and dense films.", "g_per_cm3": 2.5}, "thermal_conductivity": {"method": "Calculated by the harmonic theory of Allen and Feldman, in r²SCAN+rVV10 without spin, by our plane-wave PAW DFT code. That relaxed the cell's atoms again at its volume, to 0.003 eV/Å, and found its force constants by perturbation theory, at 500 eV and Γ. They were interpolated to 4×4×4 wavevectors, with the long-ranged forces of the Born charges. A mode's diffusivity sums its couplings to the others by the heat flux, and we gave that sum's delta function a Gaussian's standard deviation of 1.4 meV, which is four spacings of the lower half of the modes. The modes have Bose–Einstein statistics, and the structure is frozen at every temperature. Anharmonicity, the long free paths of sound waves, any electrons' heat and a film's interfaces are left out.", "known_error": "It usually reads low, and it failed its check on films. For about 55 bulk oxide glasses at room temperature, it gave a median 0.8 of the measured value, and 0.65 to 1.1 for eight in ten. About a quarter of those were measured as diffusivities, which we multiplied by our own heat capacities. For 19 oxide and nitride films the median was 0.8 too, but that range was 0.5 to 1.6, and it predicted the changes between one laboratory's films no better than assuming none. In–Zn and In–Ga–Zn oxides read 0.45 to 0.75, and no oxide of Hf or Zr could be checked. Other temperatures are nearly unchecked, and the cold values can be much lower still, as Si₃N₄'s was at 100 K.", "at_300_k_w_per_m_k": 0.877, "along_x_y_and_z_at_300_k_w_per_m_k": [0.834, 0.921, 0.877], "by_temperature_w_per_m_k": {"100 K": 0.451, "150 K": 0.618, "200 K": 0.732, "250 K": 0.815, "300 K": 0.877, "400 K": 0.963, "500 K": 1.02, "600 K": 1.05}}, "dielectric_response": {"method": "Perturbation theory in r²SCAN+rVV10 by our DFT code, on a shifted 2×2×2 mesh, with the ions' part from the harmonic modes at Γ. One soft mode can dominate that part in a cell.", "known_error": "These weren't themselves checked against measurements. In 356 oxide cells both constants were a median 2% above those of a method in VASP, whose static constant erred by about 25% against measured oxides. That one was 1.6 to 1.8 times too high for five of nine films with much La or Zr, and only 0.4 to 0.6 of the four highest measured constants, those of Nb₂O₅, SrTa₂O₆, LaLuO₃ and a bismuth borate.", "electronic_dielectric_constant": 2.28, "static_dielectric_constant": 5.54, "mean_born_charges_e": {"Na": 1.1, "O": -1.62, "Si": 3.17, "Zn": 1.83}}, "run_times": ["r²SCAN+rVV10 relaxation, perturbation theory with a field and Allen–Feldman sums in our DFT code (100 atoms): 422 s on 16 vCPUs (AMD EPYC)."]}